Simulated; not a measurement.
{"film": "amorphous Ga–Zn oxide (Ga:Zn = 2:1)", "defect": "one H in an oxygen vacancy", "method": "Plane-wave PAW DFT in VASP 6.6.1, with the potentials In_d, Ga_d_GW, Zn, O and H, at 450 eV, in a periodic amorphous cell of about 72 metal atoms, made self-consistent at the one k-point (¼, ¼, ¼). Each run begins with a rough one in PBEsol, which in a charged cell gives a BRMIX warning, as it starts from neutral atoms. Every run is a single point at a structure that r²SCAN relaxed in our DFT code, in a cell that a learned potential had quenched. A defect's structure is a minimum from a search about one site. It needn't be the lowest there, nor its charge the stable one. The cell has one defect for about 100 O, and a uniform background cancels any charge. Its O are matched to the perfect film's by the least movement, which also names any vacant site, and a distance from the defect is from the nearest of that site and its H. r²SCAN and LAK are meta-GGAs, and HSE06 is a screened hybrid. A shift is a core electron's binding energy, as XPS sees it, less its element's mean in the perfect cell. An initial-state shift has no hole, and is that of the depth of r²SCAN's 1s level, for the metals too. A shift with the hole comes from the cost in total energy of taking an electron from one atom's O 1s, In 3d, Ga 2p or Zn 2p shell and out of the cell, while the valence electrons relax, without spin, and the atoms and the other core electrons are held. That cost less the 1s level's depth is set against its mean over eight O, or two atoms of that metal, drawn at random from the perfect cell, and the difference is added to the initial-state shift. A defect's cell is aligned with the perfect one on the levels of the half of the atoms that lie furthest from the defect. The atoms described are any hydroxyl's O, the nearest metal to any H on metal and, where electrons are trapped, the nearby metal or pair of metals whose spheres gain most s electrons in r²SCAN. Beside an H, those must also match the metals that hold the electrons in our DFT code. If that leaves no O or no metal, the most changed one is added, which is that within 4 Å whose 1s level the defect moves most, up or down. In, Ga and Zn count as bonded to O within 2.65, 2.35 and 2.5 Å, and to H within 2.45, 2.2 and 2.25, and H to O within 1.3.", "film's_making": "The film is modelled by 8 cubic, periodic and stoichiometric cells of 168 atoms, with no surface and no hydrogen of their own. A learned potential cooled each from a melt, at 10 K/ps from 1,900 to 700 K, at no pressure. r²SCAN relaxed the cells to zero pressure, though a cube keeps a shear stress of about 1 GPa, and aged them: it put a vacancy (neutral, and +2) or a proton at each O, or a hydride beside each metal atom, relaxed, undid that and relaxed again, and kept any form that was over 0.04 eV lower with no O–O or metal–metal bond. A wider search can still find lower ones. A sputtered or ALD film isn't made so, and its structure may differ.", "known_errors": "An initial-state shift can have the wrong sign beside a defect: in our first 450 or so defects, r²SCAN's hole added 0.4 to 1.0 eV at a hydroxyl, and took 0.3 to 1.0 eV from a metal with trapped electrons, 0.2 ± 0.1 from a hydride's metal and 0.1 ± 0.2 from an O beside a vacancy. Beside a charged defect that was alone, with no free carriers, the shifts would be roughly 0.2 eV higher for each positive charge and lower for each negative one, which can be 100% of them, and that isn't added. The few drawn atoms leave the zero of the shifts with a hole unsure by about 0.04 eV, or 8% of a shift of 0.5 eV. In five defects' cells, a cutoff of 600 eV or four k-points moved r²SCAN's shifts by at most 0.01 eV, or 2% of their mean size. Between gases, such shifts were within about 5% of those of PySCF with all electrons, though each metal had only two or three gases. No larger cell was tried, and no second code has repeated a film.", "lab_check": "Against hydroxyls' measured O 1s shifts in eight crystalline hydroxides and oxyhydroxides, r²SCAN's were 14% (0.16 eV) off on average, mostly too small, which passes our bar of 25%. LAK's and HSE06's were 12% off. In amorphous InGaZnO₄, ZnGa₂O₄ and ZnAl₂O₄, seven separations of O 1s from a metal's line, less the same in that metal's own oxide, were 92% (0.23 eV) off in r²SCAN, which misses that bar, though the sources themselves scatter by 0.1 to 0.3 eV. The shifts of metal–metal bonds in GaSe and InSe had the right sign and were 33% too small, but are too few for a test. No shift at a vacancy or a hydride was checked.", "series": "XPS shifts: single H atoms in oxygen vacancies in amorphous Ga–Zn oxide (Ga:Zn = 2:1)", "cell": {"name": "cell 7, site 136", "atoms_with_no_defect": "Ga48 Zn24 O96", "side_Å": 12.9, "film's_density_g/cm³": 5.08}, "charge": "−1", "hydrogen_is": "H on metal", "metals_about_the_vacant_site_in_the_perfect_film": "Ga2Zn", "atoms_within_4_Å_of_the_defect_or_described_below,_by_their_numbers_in_this_cell,_xyz_in_Å": "the vacant site: 0.09 1.62 3.18; H 167: 0.00 0.00 0.00; Ga 12: 0.68 2.89 2.68; Ga 7: 0.54 1.60 4.73; Ga 24: 0.80 -0.75 1.18; Ga 33: 0.51 0.49 -1.60; Zn 66: -1.59 1.05 2.12; O 124: -0.43 2.41 1.30; O 131: -0.29 -0.42 2.60; O 153: -1.35 0.67 -2.08; O 160: 1.32 2.01 -0.90; O 103: -2.37 2.45 3.28; O 142: 0.89 -2.44 0.42; O 165: 1.28 -1.08 -2.07; O 132: -0.60 0.30 5.50; O 109: -2.66 0.20 0.72; O 105: 2.24 0.71 4.73; O 76: 2.37 0.29 1.51; O 72: 2.29 3.15 1.84; Ga 47: -2.74 1.03 -0.89; O 93: -0.05 4.70 3.10; Ga 32: 2.52 1.93 0.48; Ga 31: -1.83 4.19 3.51; O 97: 0.41 2.91 6.14; Ga 15: 0.90 -2.80 -1.46; Zn 56: -0.59 3.26 -0.44; Ga 14: 3.09 -0.06 3.26; O 146: -2.84 -0.58 3.41; Ga 0: -1.30 -1.77 3.43; Ga 20: -3.22 -1.50 1.12; O 157: 0.89 1.21 -3.46; O 80: -3.16 -2.17 -0.60; O 98: -2.61 2.83 -0.59", "about_this_form": ["Its H is bonded as at charge +1, and metals nearby trap the two further electrons. Except in Ga-rich films with no In, such forms nearly always lie over their site's form at +1 in HSE06, even with the Fermi level at the conduction edge.", "The film doesn't go back once this defect is undone, so its changes include a lasting rearrangement."], "atoms": [{"line": "O 1s of atom 157", "is": "the most changed O within 4 Å", "neighbours_(and_how_many_O_each_metal_has)": "Ga at 1.86 Å (4 O), Ga at 2.03 Å (4 O), Zn at 2.03 Å (5 O), Zn at 2.07 Å (5 O)", "from_the_defect_Å": 3.77, "in_the_perfect_film": "Ga at 1.81 Å (4 O), Zn at 1.93 Å (4 O), Zn at 1.95 Å (4 O)", "moved_from_there_Å": 0.3, "initial-state_shift_in_r²SCAN_eV": -0.25, "of_which_the_change_from_the_perfect_film_eV": 0.58, "shift_with_the_hole_eV": {"r²SCAN": -0.36, "LAK": -0.39, "HSE06": -0.39}}, {"line": "Ga 2p of atom 24", "is": "the nearest metal to an H on metal", "neighbours": "O at 1.82, 1.86 and 1.91 Å; H at 1.61 Å; nearest metal Ga at 3.06 Å", "from_the_defect_Å": 1.61, "in_the_perfect_film": "O at 1.80, 1.84, 1.89 and 1.90 Å; nearest metal Ga at 2.97 Å", "moved_from_there_Å": 0.46, "initial-state_shift_in_r²SCAN_eV": 0.36, "of_which_the_change_from_the_perfect_film_eV": 0.24, "shift_with_the_hole_eV": {"r²SCAN": 0.18, "LAK": 0.2, "HSE06": 0.17}}, {"line": "Ga 2p of atom 7", "is": "a metal with a share of the trapped electrons", "neighbours": "O at 1.90, 1.92 and 1.93 Å; nearest metal Ga at 2.42 Å", "from_the_defect_Å": 1.61, "in_the_perfect_film": "O at 1.80, 1.86, 1.88 and 1.88 Å; nearest metal Ga at 3.18 Å", "moved_from_there_Å": 0.31, "s_electrons_gained_in_r²SCAN": 0.1, "initial-state_shift_in_r²SCAN_eV": -0.16, "of_which_the_change_from_the_perfect_film_eV": 0.14, "shift_with_the_hole_eV": {"r²SCAN": -0.53, "LAK": -0.55, "HSE06": -0.59}}, {"line": "Ga 2p of atom 12", "is": "a metal with a share of the trapped electrons", "neighbours": "O at 1.83, 1.83 and 2.00 Å; nearest metal Ga at 2.42 Å", "from_the_defect_Å": 1.48, "in_the_perfect_film": "O at 1.80, 1.80, 1.86 and 1.93 Å; nearest metal Zn at 2.79 Å", "moved_from_there_Å": 0.58, "s_electrons_gained_in_r²SCAN": 0.09, "initial-state_shift_in_r²SCAN_eV": -0.43, "of_which_the_change_from_the_perfect_film_eV": 0.08, "shift_with_the_hole_eV": {"r²SCAN": -0.82, "LAK": -0.86, "HSE06": -0.9}}], "other_atoms_within_4_Å": {"columns": "the atom (and its neighbours), its distance from the defect in Å, its initial-state shift in r²SCAN, and the change in that from the perfect film, in eV", "rows": ["Ga 33 (4 O and 1 H, was 4 O) 1.75 -0.06 0.26", "Zn 66 (5 O) 2.07 -0.56 0.11", "O 124 (GaZn2) 2.10 -1.12 0.26", "O 131 (Ga2Zn) 2.16 -0.27 0.13", "O 153 (Ga3) 2.57 0.39 -0.10", "O 160 (Ga2Zn2, was Ga2Zn) 2.57 -0.23 0.02", "O 103 (Ga2Zn) 2.60 0.14 0.29", "O 142 (Ga3) 2.63 0.30 -0.06", "O 165 (Ga2Zn) 2.66 -0.50 0.03", "O 132 (Ga2Zn) 2.76 -0.09 -0.35", "O 109 (Ga2Zn) 2.76 -0.08 0.06", "O 105 (Ga3) 2.80 -0.15 -0.14", "O 76 (Ga3) 2.82 0.59 -0.11", "O 72 (Ga2Zn) 2.99 -0.50 -0.29", "Ga 47 (4 O) 3.06 0.04 -0.04", "O 93 (Ga2Zn2) 3.08 0.76 -0.26", "Ga 32 (4 O) 3.21 -0.15 -0.04", "Ga 31 (4 O) 3.23 0.36 0.04", "O 97 (Ga2Zn) 3.24 -0.23 -0.29", "Ga 15 (4 O) 3.28 -0.13 0.01", "Zn 56 (5 O, was 4 O) 3.34 -0.27 0.31", "Ga 14 (4 O) 3.44 0.18 0.06", "O 146 (Ga2Zn, was Ga2) 3.67 -0.50 -0.52", "Ga 0 (5 O, was 4 O) 3.68 -0.32 -0.64", "Ga 20 (4 O) 3.73 0.05 -0.21", "O 80 (Ga2Zn) 3.88 0.09 -0.17", "O 98 (Ga2Zn) 3.89 -0.32 -0.02"]}, "initial-state_shifts_in_r²SCAN_of_the_cell's_95_O": {"mean_change_from_the_perfect_film_of_the_18_within_4_Å_eV": -0.05, "greatest_eV": {"here": 1.02, "at_the_same_sites_in_the_perfect_film": 1.2}, "number_over_+0.8_eV": {"here": 2, "at_the_same_sites_in_the_perfect_film": 4}}, "rough_addition_to_the_shifts_beside_the_defect_if_it_were_alone,_with_no_background_or_free_carriers,_as_a_point_charge_in_the_film's_calculated_static_permittivity_eV": -0.25, "mean_seconds_for_one_hole_on_16_vCPUs,_with_the_last_two_starting_from_r²SCAN's_orbitals": {"the start in PBEsol": 262, "r²SCAN": 299, "LAK": 340, "HSE06": 2781}, "run_times": ["r²SCAN ground state, with core levels and field gradients, in VASP, 2 runs (168 atoms): 381 to 568 s each on 16 vCPUs (AMD EPYC, Intel Xeon).", "single points with a core hole in r²SCAN, then LAK, then HSE06, in VASP, 4 runs (168 atoms): 2,854 to 5,059 s each on 16 vCPUs (AMD EPYC, Intel Xeon).", "LAK ground state, with core levels and field gradients, in VASP (168 atoms): 529 s on 16 vCPUs (Intel Xeon).", "HSE06 ground state, with core levels and field gradients, in VASP (168 atoms): 3,667 s on 16 vCPUs (AMD EPYC)."]}